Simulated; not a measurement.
{"formula": "Y3Mg3Ir2Al", "space_group": "P-62m", "property": "Mössbauer parameters", "of": {"nucleus": "193Ir"}, "method": {"name": "r²SCAN", "program": "dft", "known_error": "These runs use's own PAW data, which differ from the ground state's."}, "notes": ["Spin–orbit coupling is left out, which can move the gradients at and beside Ir. In our tests it moved some heavy elements' by next to nothing, and Bi's in Bi₂Se₃ by over half."], "values": {"sites": {"Ir": {"isomer_shift_mm_per_s": 1.88, "quadrupole_splitting_mm_per_s": 1.91, "Vzz_1e21_V_per_m2": 12.4, "asymmetry": 0, "Vzz_axis": "along c"}}}, "structure": {"cell": {"a": 7.296, "c": 4.175}, "sites": [["Y", "3f", 0.4262, 0, 0], ["Mg", "3g", 0.7486, 0, 0.5], ["Ir", "2d", "1/3", "2/3", 0.5], ["Al", "1a", 0, 0, 0]], "relaxed_in": "r²SCAN", "starting_structure": "a calculated one from the Open Quantum Materials Database"}, "ground_state": {"method": "r²SCAN", "program": "dft", "energy_above_hull_meV_per_atom": 102, "magnetic_order": "none"}, "notes_on_the_results": {"notes": ["The parameters are for atoms at rest. Velocities are for the γ ray of 73 keV. The splitting has the sign of eQVzz, for the ground level's tabulated quadrupole moment Q of +751 mb (Stone, IAEA, INDC(NDS)-0833, 2021).", "By Löwdin's projections in the DFT code, Ir's d orbitals hold 8.39 electrons, and dxy + dx²−y² − (dxz + dyz)/2 − dz² is +0.02, with z along the axis of Vzz. These counts move charge from anions to cations, so they compare only between sites with like neighbours, and to about 0.03 electron. A positive imbalance makes Vzz more positive, but uneven p orbitals, which aren't counted, often outweigh it.", "The isomer shift is against Ir metal, from the density at the nucleus by a straight line that is fitted to the measured shifts of 7 sites. So few sites make the known error itself unsure, and five of them are complex ions, which we calculated in salts of our own choice."]}, "run_times": {"this_property": ["r²SCAN single point with electric field gradients (9 atoms, 2,420 k-points): 79 s on 4 vCPUs (Intel Xeon).", "r²SCAN single point with electric field gradients on a coarser k-mesh as a check (9 atoms, 1,215 k-points): 82 s on 4 vCPUs (Intel Xeon).", "r²SCAN single point (9 atoms, 588 k-points): 36 s on 4 vCPUs (Intel Xeon).", "Together these used 13 vCPU-minutes."]}}